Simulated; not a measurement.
{"formula": "Sr2Zn2Sb2O", "space_group": "P6_3/mmc", "property": "orbital make-up of the electronic states", "method": {"name": "r²SCAN, with Löwdin's projections of the states", "program": "our DFT code", "known_error": "In our tests on 61 crystals, our DFT code and VASP agreed within 0.05 eV on a centre and 1 point on a share nine times in ten, but another choice of orbitals often changes a share by 10 to 60% of itself, and typically moves a centre by 0.1 eV, or by 0.3 for an early metal's d and 0.7 for a metal's p."}, "notes": ["Our DFT code projects the states on free atoms' orbitals, made orthogonal by Löwdin's method, and our own script averages over energy, so counts and shares are approximate.", "A shell's centre is the mean energy of the middle 80% of its filled states, over all its element's atoms, and its marks are the means around their 10% and 90% points. Its count includes its share of the bonds, so a formally empty shell has one too.", "What a shell has below the lowest energy that is counted, as in the 2s bands of N, O and F, is left out, so its count can be short.", "In our tests against measurement (in arXiv:1505.05245 and arXiv:2007.11150), r²SCAN put the d states of Zn and Cd 1.6 to 3.2 eV too high.", "Energies are from the valence-band top, and states are counted down to −12 eV, or −17 for Zn 3d and Sb 5s. A shell may have gaps between its marks, so its centre is a mean and needn't be a level. Weight in a distant band can pull a mark far out, and the centre too.", "The shares of the highest filled and the lowest empty state are means over any states that are degenerate with them. Those within 0.3 eV can differ, since a flatter band nearby can outweigh that state.", "The rest of the states lies in shells that aren't named, such as most elements' outer s, or in no orbital, as between the atoms. Most metals' empty p shells aren't projected on, so their neighbours' counts and shares take in part of that weight.", "The empty d shell of Sr is projected on for the shares, and not for the counts.", "The d shell of Sr is wide enough to take in part of the neighbours' states, so its weight in the filled states can be too high.", "These states are calculated without spin–orbit coupling, which would split Sb 5p.", "The remaining notes are on the crystal's structure and ground state.", "The gap of an oxide of Zn, Cd, In or tetravalent Sn in r²SCAN is often half the real one.", "With spin–orbit coupling a gap in r²SCAN is usually too narrow, so it needn't be nearer the real one than the gap without."], "values": {"filled_shells": {"Zn 3d": {"electrons_per_atom": 10.0, "centre_eV": -7.38, "lower_mark_eV": -7.7, "upper_mark_eV": -7.0}, "Sb 5s": {"electrons_per_atom": 1.8, "centre_eV": -9.4, "lower_mark_eV": -10.1, "upper_mark_eV": -5.7}, "Sb 5p": {"electrons_per_atom": 4.8, "centre_eV": -2.28, "lower_mark_eV": -4.8, "upper_mark_eV": -1.0}, "O 2p": {"electrons_per_atom": 5.4, "centre_eV": -3.62, "lower_mark_eV": -6.5, "upper_mark_eV": -1.8}}, "shares_within_0.3_eV_of_the_valence_band_top_percent": {"Sb 5p": 85, "O 2p": 4, "Sr 4d": 3, "Zn 3d": 3, "the rest": 5}, "shares_within_0.3_eV_of_the_conduction_band_bottom_percent": {"Sr 4d": 61, "Sb 5p": 10, "Sb 5s": 3, "Zn 3d": 1, "the rest": 24}, "shares_of_the_highest_filled_state_percent": {"Sb 5p": 87, "O 2p": 5, "Zn 3d": 3, "Sr 4d": 1, "the rest": 4}, "shares_of_the_lowest_empty_state_percent": {"Sr 4d": 62, "Sb 5p": 10, "Sb 5s": 3, "Zn 3d": 1, "the rest": 24}}, "structure": {"cell": {"a": 4.458, "c": 19.675}, "sites": [["Sr", "2a", 0, 0, 0], ["Sr", "2b", 0, 0, 0.25], ["Zn", "4f", "1/3", "2/3", 0.1478], ["Sb", "4f", "1/3", "2/3", 0.6098], ["O", "2c", "1/3", "2/3", 0.25]], "relaxed_in": "r²SCAN", "starting_structure": "a guess, made by putting other elements into another crystal's structure, and relaxing or resizing it with learned potentials"}, "ground_state": {"method": "r²SCAN", "program": "our DFT code", "energy_above_hull_meV_per_atom": 0, "magnetic_order": "none"}, "run_times": {"this_property": ["Our DFT code, r²SCAN single point with density of states, 2 runs (14 atoms, 192 k-points, 588-point k-mesh for the density of states): 18 s each on 16 vCPUs (AMD EPYC).", "Of these, the runs added for the analysis of the shells (methods run: r²SCAN) used 4.8 vCPU-minutes.", "Of these, the runs added for the analysis of the band edges (methods run: r²SCAN) used 4.8 vCPU-minutes.", "A calculation may also rest on runs that weren't added for it."]}}